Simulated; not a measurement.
{"formula": "InAlP2", "space_group": "P-4m2", "property": "a dopant's or impurity's charge states, levels and formation energy", "of": {"defect": "interstitial Zn"}, "series": ["Guests between the atoms in InAlP2 (P-4m2)", "Zn between the atoms in different crystals"], "results": {"r²SCAN": {"method": {"name": "r²SCAN supercell at one k-point, searched from several starting structures in PBEsol, corrected for its size, and set against HSE06's band edges, with the energies of the states that are stable or nearly so from a larger supercell of 96 atoms", "program": "VASP 6.6.1 for the supercells and the alignment of the band edges, and our DFT code for the host's permittivities, gap in HSE06 and competing phases, with our own scripts for the search, the relaxations and the size correction", "known_error": "As it's run here, against 10 measured levels of interstitials (all in Si or Ge), this method was 0.08 eV off on average, or 7% of the gap (18% at worst), where guessing mid-gap is 27% off. Any that it didn't find in the gap (2) count as at its edge. That passed our mark. The tests of the method as it's run here weren't blind: the calculation, and our rules for which values count, were refined after results on those cases had been seen, though nothing was fitted to them. Formation energies were checked only for 8 interstitial 3d metals in Si, and were 0.43 eV (16%) from measured ones on average, and mostly too low.", "formation_energies": "They are VASP's, all lowered by 0.03 eV, which is our DFT code's difference from it on single points at a charge of +2, each with its own elements. That is because VASP's PAW files here are lighter."}, "values": {"host_band_gap_in_HSE06_eV": 2.27, "stable_charges": [2, 1, 0], "further_charges_may_be_stable": true, "transition_levels": [{"charges": "+2/+1", "above_valence_band_eV": 1.54, "below_conduction_band_eV": 0.73}, {"charges": "+1/0", "above_valence_band_eV": 1.83, "below_conduction_band_eV": 0.44}], "formation_energy_with_fermi_level_at_valence_band_top_eV": {"+2": -0.38, "+1": 1.16, "0": 2.99}, "formation_energy_with_fermi_level_in_mid_gap_eV": 1.89, "growth_for_these_energies": {"favours_the_defect": "most", "chemical_potentials_from_elements_at_0_K_eV": {"Zn": 0.0}, "in_equilibrium_with": ["elemental Zn"]}, "unpaired_electrons": {"+2": 0, "+1": 1, "0": 0}}, "bader_charges": {"method": "Bader's partition of r²SCAN's density in our DFT code, on VASP's structures and spins, in units of e. They are usually much smaller than formal charges.", "by_the_cell's_charge": {"+2": {"guest": 0.69, "nearest_neighbours": [{"element": "Al", "count": 3, "mean_charge": 2.2, "in_the_perfect_crystal": 2.2}, {"element": "P", "count": 4, "mean_charge": -1.58, "in_the_perfect_crystal": -1.59}]}, "+1": {"guest": 0.49, "nearest_neighbours": [{"element": "Al", "count": 4, "mean_charge": 2.2, "in_the_perfect_crystal": 2.2}, {"element": "P", "count": 4, "mean_charge": -1.58, "in_the_perfect_crystal": -1.59}]}, "0": {"guest": -0.05, "nearest_neighbours": [{"element": "In", "count": 2, "mean_charge": 0.92, "in_the_perfect_crystal": 0.97}, {"element": "Al", "count": 2, "mean_charge": 2.19, "in_the_perfect_crystal": 2.2}, {"element": "P", "count": 6, "mean_charge": -1.55, "in_the_perfect_crystal": -1.59}]}}}, "second_code": {"method": "Our DFT code repeated the stable states in r²SCAN as single points on VASP's structures and spins, with its own PAW files and its own energies of the elements. It then searched each for a lower electronic state, with the spin free and the atoms held. The structures, the band edges, any change in a larger supercell and any hydrogen-like estimate are taken from the first calculation, so those aren't checked.", "levels_above_valence_band": {"(+2/+1)": {"VASP_eV": 1.54, "dft_eV": 1.55, "difference_as_percent_of_the_gap": 0.4}, "(+1/0)": {"VASP_eV": 1.83, "dft_eV": 1.85, "difference_as_percent_of_the_gap": 0.7}}, "formation_energy_from_the_elements_in_mid_gap": {"VASP_eV": 1.92, "dft_eV": 1.89, "difference_as_percent": -1.7}, "search_by_charge": {"+2": "It found no state more than 0.05 eV lower.", "+1": "It found no state more than 0.05 eV lower.", "0": "It found no state more than 0.05 eV lower."}}}, "HSE06": {"method": {"name": "HSE06 supercell at one k-point, with the atoms relaxed from where r²SCAN left them after a search in PBEsol, and corrected for its size, with r²SCAN's changes of energy in a larger supercell of 96 atoms", "program": "Our DFT code, after the semilocal runs in VASP 6.6.1, with our own scripts for the search, the relaxations and the size correction", "known_error": "As it's run here, against 9 measured levels of interstitials (all in Si or Ge), this method was 0.13 eV off on average, or 12% of the gap (28% at worst), where guessing mid-gap is 26% off. Any that it didn't find in the gap (2) count as at its edge. That missed our pass mark, since it lacked over a fifth of the levels. It gave no value for 1 more. The tests of the method as it's run here weren't blind: the calculation, and our rules for which values count, were refined after results on those cases had been seen, though nothing was fitted to them."}, "values": {"host_band_gap_eV": 2.27, "stable_charges": [2, 1, 0], "further_charges_may_be_stable": true, "transition_levels": [{"charges": "+2/+1", "above_valence_band_eV": 1.51, "below_conduction_band_eV": 0.75, "doubt": "One of its states may have a widely spread carrier, so it is less sure"}, {"charges": "+1/0", "above_valence_band_eV": 1.95, "below_conduction_band_eV": 0.31, "doubt": "One of its states may have a widely spread carrier, so it is less sure"}]}}, "DD-RSH-CAM": {"method": {"name": "DD-RSH-CAM supercell at one k-point, with the atoms relaxed from where r²SCAN left them after a search in PBEsol, and corrected for its size, with r²SCAN's changes of energy in a larger supercell of 96 atoms", "program": "Our DFT code, after the semilocal runs in VASP 6.6.1, with our own scripts for the search, the relaxations and the size correction", "known_error": "As it's run here, against 9 measured levels of interstitials (all in Si or Ge), this method was 0.23 eV off on average, or 20% of the gap (54% at worst), and mostly too high, where guessing mid-gap is 26% off. Any that it didn't find in the gap (2) count as at its edge. That missed our pass mark, since it lacked over a fifth of the levels. It gave no value for 1 more. The tests of the method as it's run here weren't blind: the calculation, and our rules for which values count, were refined after results on those cases had been seen, though nothing was fitted to them."}, "values": {"stable_charges": null, "transition_levels": null}}}, "agreement": "The functionals r²SCAN and HSE06 agree that this defect can turn positive (a donor level), and that it is stable at a charge of +2, +1 and 0. A level counts here however deep it is, and needn't dope the crystal. Further charges may be stable in each. The defect has no settled list of charges in DD-RSH-CAM. Of the levels that can be compared, (+1/0) differs most: r²SCAN and HSE06 put it 81% and 86% of the way up their gaps, and differ by 5% of the gap. Levels that aren't settled in DD-RSH-CAM are left out of this comparison, and may differ more. These results aren't independent: the hybrids start from r²SCAN's structures and spins, or from each other's, and try no other charge, and r²SCAN takes HSE06's band edges.", "formation_energy_from_the_elements_in_mid_gap": {"about": "The guest comes from its element at 0 K, and any atom that it replaces returns to its own, so no compound limits their chemical potentials. The Fermi level is in the middle of HSE06's gap, and each method has its own lowest charge there. The elements have r²SCAN's structures and magnetic orders in each method, but for weak moments and moves worth under 0.05 eV, and any change that r²SCAN found in a larger supercell is added in each. Unless it's noted otherwise, the r²SCAN and rev-vdW-DF2 values are VASP's, shifted by our DFT code's difference from it on single points in r²SCAN. The HSE06 value comes from the same code and supercells as its levels, with no dispersion forces. The rev-vdW-DF2 value comes from single points in VASP on r²SCAN's structures and spins, at each charge within 0.5 eV of the lowest in r²SCAN. HSE06's and rev-vdW-DF2's formation energies haven't been checked against measurements.", "r²SCAN": {"program": "VASP, shifted towards our DFT code", "charge": 2, "energy_eV": 1.89}, "HSE06": {"program": "our DFT code", "charge": 2, "energy_eV": 1.87, "by_charge_with_fermi_level_at_valence_band_top_eV": {"+2": -0.39, "+1": 1.12, "0": 3.07}}, "rev-vdW-DF2": {"program": "VASP, shifted towards our DFT code", "charge": 2, "energy_eV": 2.02}, "agreement": {"on_the_sign": "they agree", "spread_eV": 0.15, "spread_as_percent_of_the_mean_size": 8}}, "explaining_quantities": {"about": "These are for the first supercell, and the charges that came out stable, except those whose energy is only an estimate. Each functional relaxes from the last one's structure, and stops once it's predicted to gain under 8 meV more (16 in r²SCAN, after its first step), so distances may be a few hundredths of an Å off its own minimum, or still the last one's. One k-point can split bonds that should be equal, by as much as 6% for a soft centre in a narrow gap, and so a splitting of that size doesn't show a real distortion. A guest's move off its site may be false too. Orbitals are Kohn–Sham ones at the supercell's one k-point, which misses the band edges, and count from that functional's own valence-band top with no correction for the cell's charge, so they aren't transition levels. The nearest atoms needn't all be bonded.", "host_band_edges_on_r²SCAN's_structure_with_the_mean_potentials_aligned": {"r²SCAN": {"valence_band_top_eV": 0.0, "conduction_band_bottom_eV": 1.92}, "HSE06": {"valence_band_top_eV": -0.27, "conduction_band_bottom_eV": 2.0}}, "host_static_permittivity_in_r²SCAN_principal_values": [10.9, 10.9, 11.0], "r²SCAN": {"moments_and_shares": "within VASP's atomic spheres", "by_charge": {"+2": {"no_atom_moved_in_this_functional": true, "nearest_atoms_Å": {"P": [2.4, 2.41, 2.42, 2.42], "Al": [2.92, 2.92, 2.92, 2.94], "In": [2.98, 2.98]}, "largest_move_of_a_host_atom_Å": 0.14, "the_cell's_moment_μB": 0, "highest_filled_orbital": {"eV": -0.46, "percent_on_the_guest": 0}, "lowest_empty_orbital": {"eV": 1.57, "percent_on_the_guest": 27}}, "+1": {"no_atom_moved_in_this_functional": true, "nearest_atoms_Å": {"P": [2.42, 2.42, 2.43, 2.43], "Al": [2.9, 2.9, 2.9, 2.91], "In": [2.96, 2.97]}, "largest_move_of_a_host_atom_Å": 0.12, "the_cell's_moment_μB": 1, "moment_on_the_guest_μB": 0.15, "highest_filled_orbital": {"eV": 1.53, "percent_on_the_guest": 28}, "lowest_empty_orbital": {"eV": 1.74, "percent_on_the_guest": 26}}, "0": {"nearest_atoms_Å": {"Al": [2.53, 2.54], "In": [2.65, 2.68], "P": [2.78, 2.79, 2.84, 2.89, 2.91, 2.94]}, "largest_move_of_a_host_atom_Å": 0.29, "the_cell's_moment_μB": 0, "highest_filled_orbital": {"eV": 1.2, "percent_on_the_guest": 41}, "lowest_empty_orbital": {"eV": 2.23, "percent_on_the_guest": 7}}}}, "HSE06": {"moments_and_shares": "Hirshfeld's and Voronoi's, in our DFT code", "by_charge": {"+2": {"nearest_atoms_Å": {"P": [2.4, 2.41, 2.41, 2.42], "Al": [2.93, 2.93, 2.93, 2.94], "In": [2.99, 2.99]}, "largest_move_of_a_host_atom_Å": 0.15, "the_cell's_moment_μB": 0, "highest_filled_orbital": {"eV": -0.5, "percent_on_the_guest": 0}, "lowest_empty_orbital": {"eV": 2.04, "percent_on_the_guest": 15}}, "+1": {"nearest_atoms_Å": {"P": [2.42, 2.42, 2.43, 2.43], "Al": [2.9, 2.91, 2.91, 2.91], "In": [2.97, 2.98]}, "largest_move_of_a_host_atom_Å": 0.13, "the_cell's_moment_μB": 1, "moment_on_the_guest_μB": 0.16, "highest_filled_orbital": {"eV": 1.74, "percent_on_the_guest": 16}, "lowest_empty_orbital": {"eV": 2.19, "percent_on_the_guest": 14}}, "0": {"nearest_atoms_Å": {"Al": [2.53, 2.54], "In": [2.65, 2.68], "P": [2.79, 2.79, 2.85, 2.89, 2.91, 2.94]}, "largest_move_of_a_host_atom_Å": 0.29, "the_cell's_moment_μB": 0, "highest_filled_orbital": {"eV": 1.36, "percent_on_the_guest": 26}, "lowest_empty_orbital": {"eV": 2.62, "percent_on_the_guest": 3}}}}, "DD-RSH-CAM": {"moments_and_shares": "Hirshfeld's and Voronoi's, in our DFT code", "by_charge": {"+2": {"is_settled": false, "nearest_atoms_Å": {"P": [2.41, 2.42, 2.42, 2.42], "Al": [2.93, 2.93, 2.93, 2.94], "In": [2.99, 2.99]}, "largest_move_of_a_host_atom_Å": 0.15, "the_cell's_moment_μB": 0, "highest_filled_orbital": {"eV": -0.5, "percent_on_the_guest": 0}, "lowest_empty_orbital": {"eV": 2.23, "percent_on_the_guest": 14}}, "+1": {"is_settled": false, "nearest_atoms_Å": {"P": [2.43, 2.43, 2.43, 2.44], "Al": [2.91, 2.91, 2.91, 2.92], "In": [2.97, 2.98]}, "largest_move_of_a_host_atom_Å": 0.13, "the_cell's_moment_μB": 1, "moment_on_the_guest_μB": 0.14, "highest_filled_orbital": {"eV": 1.77, "percent_on_the_guest": 15}, "lowest_empty_orbital": {"eV": 2.37, "percent_on_the_guest": 12}}, "0": {"is_settled": false, "nearest_atoms_Å": {"Al": [2.55, 2.56], "In": [2.67, 2.69], "P": [2.78, 2.78, 2.84, 2.89, 2.9, 2.93]}, "largest_move_of_a_host_atom_Å": 0.3, "the_cell's_moment_μB": 0, "highest_filled_orbital": {"eV": 1.43, "percent_on_the_guest": 24}, "lowest_empty_orbital": {"eV": 2.75, "percent_on_the_guest": 4}}}}}, "structure": {"host": {"relaxed_in": "r²SCAN", "relaxed_by": "our DFT code", "cell": {"a": 4.016, "c": 5.694}, "sites": [["In", "1a", 0, 0, 0], ["Al", "1c", 0.5, 0.5, 0.5], ["P", "2g", 0, 0.5, 0.2724]], "starting_structure": "a calculated one, made by putting other elements into a structure from the Materials Project or the Crystallography Open Database and relaxing it with the learned potential PET-OMat"}, "defect_in_r²SCAN": {"supercell_vectors_Å": [[-4.016, -8.033, -5.694], [4.016, -8.033, 5.694], [-8.033, 4.016, 5.694]], "the_16_nearest_atoms_from_the_guest_by_charge_Å": {"+2": [["P", -0.01, 2.02, -1.3], ["P", -2.03, -0.01, 1.3], ["P", 0.0, -2.03, -1.3], ["P", 2.03, 0.0, 1.31], ["Al", 2.07, 2.06, 0.0], ["Al", -2.08, 2.06, 0.0], ["Al", 2.06, -2.07, 0.0], ["Al", -2.07, -2.08, 0.0], ["In", 0.0, -0.01, 2.98], ["In", 0.0, 0.0, -2.98], ["P", -2.0, 4.02, 1.32], ["P", -4.03, 1.99, -1.32], ["P", 2.0, 4.03, 1.31], ["P", 1.98, -4.05, 1.3], ["P", 4.04, 2.01, -1.3], ["P", -4.03, -2.02, -1.3]], "+1": [["P", -0.01, 2.03, -1.31], ["P", 0.01, -2.03, -1.32], ["P", -2.03, 0.0, 1.33], ["P", 2.04, 0.01, 1.32], ["Al", -2.05, -2.05, 0.0], ["Al", 2.05, 2.05, 0.0], ["Al", 2.06, -2.05, 0.01], ["Al", -2.06, 2.05, 0.01], ["In", -0.01, 0.0, -2.96], ["In", 0.01, 0.01, 2.97], ["P", 1.98, 4.03, 1.29], ["P", -4.02, -2.0, -1.3], ["P", 2.0, -4.03, 1.29], ["P", -2.0, -4.02, 1.31], ["P", 4.05, -1.99, -1.28], ["P", -2.0, 4.03, 1.32]], "0": [["Al", 0.09, 2.02, 1.52], ["Al", 0.09, -2.02, 1.53], ["In", -2.16, -0.01, -1.53], ["In", 2.25, -0.03, -1.45], ["P", -1.95, 1.98, 0.15], ["P", -1.95, -1.98, 0.18], ["P", 0.07, 0.0, 2.84], ["P", 0.06, -0.02, -2.89], ["P", 2.12, 1.98, 0.19], ["P", 2.12, -2.03, 0.2], ["Al", 0.06, 1.99, -4.19], ["In", -1.92, -3.99, -1.37], ["Al", -3.93, 1.98, 1.46], ["Al", 0.06, -2.02, -4.19], ["In", -1.96, 4.0, -1.38], ["Al", -3.94, -2.02, 1.49]]}}}, "notes": {"on all the methods": ["Charges from +2 to 0 were calculated, in a supercell of 48 atoms whose images lie 10.6 Å apart. There, at one mean-value k-point, away from Γ, VASP relaxed 85 defect structures with PBEsol, and then, with r²SCAN, the best at each charge that the defect held. A relaxation stops, often at its first step in the second functional, once it is predicted to gain under 4 meV more in the first or 8 meV in the second (16 after its first step), and that gain is counted. One that runs out of steps may have up to 50 meV left. The size correction (after Kumagai and Oba) uses a static permittivity of 10.9 to 11.0 by axis. Of the structures in PBEsol, 64 began from random places, at charges of +2, +1 and 0. An earlier best structure at each such charge was also relaxed further in PBEsol, towards a tolerance of 0.2 meV. Where PBEsol left other forms near the best there, the lowest few were relaxed in r²SCAN too. Last, three in PBEsol began from the best structure of a nearby charge. That stage found no clearly lower state that is counted.", "Only its likeliest places and some random ones were calculated, so a lower one may have been missed.", "A guest that takes a host atom's site, and leaves that atom between the others, can count as this defect too, but the search often misses such forms. The values aren't compared with those of the two as separate defects, which may cost less.", "Every value leaves out spin–orbit coupling, which in r²SCAN narrows the host's gap by 0.05 eV (3%).", "The host was relaxed with its symmetry kept. On a coarser k-mesh that both codes took, VASP's gap with the supercell's PAW files differs from our DFT code's in HSE06 by +0.003 eV (+0.1%), and in DD-RSH-CAM by +0.011 eV (+0.5%).", "DD-RSH-CAM's share of exact exchange comes from the electronic permittivity in r²SCAN, and wasn't made self-consistent. Fitted to the screening in the random-phase approximation on r²SCAN's bands, its inverse range is 1.22 Å⁻¹.", "The search can still miss a lower structure. In 91 settled defects of a random sample, twelve further random starting structures at each charge that they held lowered the least energy at some Fermi level by over 0.1 eV in 11, in r²SCAN's first supercell. The median of those falls was 0.4 eV (17% of the gap), and the largest 1.9 eV. Counting unstable charges too, 27 of 424 states fell by over 0.1 eV. This record's search had one more round than was tested there, and how often that still misses a structure wasn't measured.", "To scale any error here, 0.1 eV is 4.4% of this crystal's gap in HSE06. The tests and other runs of ours that the methods' notes cite mostly used earlier builds of the programs."], "on r²SCAN": ["Aligned by the mean electrostatic potential, HSE06's valence-band top lies 0.27 eV below r²SCAN's, and its conduction-band bottom 0.08 eV above r²SCAN's, whose gap is 1.92 eV with the supercell's settings. Unless it is said below, a deep level stays put while those edges move, so its depth changes by that edge's shift.", "With r²SCAN, VASP also relaxed the states that are stable or nearly so in a larger supercell, of 96 atoms whose images lie 13.9 Å apart, and corrected them likewise. That changed their energies by −0.04 eV at +2, −0.04 eV at +1 and −0.01 eV at 0. The results include those changes, while the structures and the relaxation that follows a capture are the first cell's. Any other charge takes the change of the nearest one that was repeated. Counting from the valence-band top, the first cell alone gave (+2/+1) at 1.53 eV; (+1/0) at 1.81 eV.", "At a charge of +1 the electron has a wide orbital made of the band's own states, so that electron's energy is counted from the conduction-band bottom, and moves with it from r²SCAN to HSE06.", "At a charge of +2, it has 4 P at 2.41 Å and 3 Al at 2.92 Å. At a charge of +1, with one unpaired electron and 31% of the atoms' spin on one Zn, it has 4 P at 2.43 Å and 4 Al at 2.90 Å. At a charge of 0, it has 2 Al at 2.53 Å, 2 In at 2.65 to 2.68 Å and 6 P at 2.78 to 2.94 Å.", "The following capture's numbers are only for information, and aren't settled, since a carrier has a wide orbital, which so small a cell confines. At a charge of +1 the defect can capture a hole from the valence-band top, which frees 1.54 eV. The atoms then move, by 1.1 amu^½ Å in mass-weighted distance, and give 0.11 eV to phonons, so the emission peaks at 1.43 eV. Of that relaxation, 0.05 eV is the correction for the cell's size, mostly for the ions' polarisation beyond it. The motion and its forces are only those within the cell. They relax too little within the cell for the phonons' energy to be told from noise, but by a classical estimate the band is 0.17 eV wide at half its height at 300 K. As it came, that energy is 39 meV, for a Huang–Rhys factor of 2.8, which is only for information. The two states' parabolas cross 4.8 eV up, which is the classical barrier to capture without light. Any error in HSE06's gap passes into these energies.", "No run was made at a negative charge, since the search stops where PBEsol shows no level of the defect's own for more electrons, so such a state isn't ruled out.", "With the Fermi level less than 0.19 eV above the valence-band top its energy is below zero, so it would form until it had pushed the Fermi level back.", "The chemical potentials rest on energies at 0 K in r²SCAN, by our DFT code, of the elements, the host and any competing phases, each relaxed within its symmetry and searched for lower magnetic states in small cells. Those phases were picked from lists of known and predicted crystals by earlier calculations and learned potentials' estimates, so one may have been missed. Unmeasured cells that seem to be only the host with a little of the guest weren't counted.", "Only the nearest neighbours are listed, so longer bonds may be left out."], "on HSE06": ["Our DFT code then relaxed the perfect cell and three of the defect's structures in HSE06, on the same lattice. The perfect cell's atoms hardly moved. The valence-band top and the gap of 2.27 eV are HSE06's by our DFT code for the crystal's own cell, whose atoms were relaxed likewise, but on a k-mesh and with its symmetry kept. That hardly changed the gap.", "A carrier is widely spread in the hybrid. Such an electron's level is less sure.", "At each structure's end our DFT code searched for a lower electronic state, with the net spin free. The atoms were held in that search, so it can miss a state that is lower only once they have moved. For the states that count it found none more than 0.03 eV lower.", "With r²SCAN, VASP also relaxed the states that are stable or nearly so in a larger supercell, of 96 atoms whose images lie 13.9 Å apart, and corrected them likewise. That changed their energies by −0.04 eV at +2, −0.04 eV at +1 and −0.01 eV at 0. HSE06 wasn't run in that cell, and its energies at those charges are given the same changes. Any other charge takes the change of the nearest one that was repeated.", "As the Fermi level rises through the gap, the defect's charge goes from +2 to +1, then 0. (+2/+1) lies 1.51 eV above the valence-band top and 0.75 eV below the conduction-band bottom. (+1/0) lies 1.95 eV above the valence-band top and 0.31 eV below the conduction-band bottom. No negative state was found to be stable in the gap.", "Counting from the valence-band top, the study from r²SCAN's energies, in the same gap, has (+2/+1) at 1.54 eV; (+1/0) at 1.83 eV.", "At a charge of +2, it has 4 P at 2.41 Å and 2 Al at 2.93 Å. At a charge of +1, with one unpaired electron and 36% of the atoms' spin on one Zn and three In, it has 4 P at 2.43 Å and 4 Al at 2.91 Å. At a charge of 0, it has 2 Al at 2.54 Å, 2 In at 2.65 to 2.68 Å and 6 P at 2.79 to 2.94 Å.", "The defect's own relaxation in HSE06 gained 0.01 eV at +2, 0.00 eV at +1 and 0.01 eV at 0. At a charge of +1 a carrier has a wide orbital, which in so small a cell gains up to 0.12 eV too much by exchange with itself, so it may be bound that much less.", "The following capture's numbers are only for information, and aren't settled, since a carrier has a wide orbital, which so small a cell confines. At a charge of +1 the defect can capture a hole from the valence-band top, which frees 1.51 eV. The atoms then move, by 0.8 amu^½ Å in mass-weighted distance, and give 0.09 eV to phonons, so the emission peaks at 1.42 eV. Of that relaxation, 0.05 eV is the correction for the cell's size, mostly for the ions' polarisation beyond it. The motion and its forces are only those within the cell. They relax too little within the cell for the phonons' energy to be told from noise, but by a classical estimate the band is 0.16 eV wide at half its height at 300 K. As it came, that energy is 38 meV, for a Huang–Rhys factor of 2.5, which is only for information. The two states' parabolas cross 5.3 eV up, which is the classical barrier to capture without light. Any error in HSE06's gap passes into these energies.", "No run was made at a negative charge, since the search stops where PBEsol shows no level of the defect's own for more electrons, so such a state isn't ruled out.", "Only the nearest neighbours are listed, so longer bonds may be left out."], "on DD-RSH-CAM": ["Our DFT code then relaxed the perfect cell and three of the defect's structures in DD-RSH-CAM, on the same lattice. The perfect cell's atoms moved by up to 0.01 Å, which gained 0.00 eV, and the defect's structures were given the same moves beforehand. The valence-band top and the gap of 2.38 eV are DD-RSH-CAM's by our DFT code for the crystal's own cell, whose atoms were relaxed likewise, but on a k-mesh and with its symmetry kept. That hardly changed the gap. DD-RSH-CAM's share of exact exchange falls from 100% at short range to 12% at long range, which is the inverse of the crystal's electronic permittivity, and is half way between at 0.4 Å.", "At each structure's end our DFT code searched for a lower electronic state, with the net spin free. The atoms were held in that search, so it can miss a state that is lower only once they have moved. For the states that count it found none more than 0.03 eV lower.", "With r²SCAN, VASP also relaxed the states that are stable or nearly so in a larger supercell, of 96 atoms whose images lie 13.9 Å apart, and corrected them likewise. That changed their energies by −0.04 eV at +2, −0.04 eV at +1 and −0.01 eV at 0. DD-RSH-CAM wasn't run in that cell, and its energies at those charges are given the same changes. Any other charge takes the change of the nearest one that was repeated.", "Its levels in DD-RSH-CAM aren't settled, since at a charge of +1 a carrier has a wide orbital, which in so small a cell gains up to 0.2 eV too much by exchange with itself.", "Counting from the valence-band top, the study from r²SCAN's energies, in HSE06's gap of 2.3 eV, has (+2/+1) at 1.54 eV; (+1/0) at 1.83 eV. That puts (+2/+1) 0.73 eV and (+1/0) 0.43 eV below HSE06's conduction-band bottom.", "These further numbers aren't settled. By DD-RSH-CAM's own states, at +2, +1 and 0, (+2/+1) lies 0.75 eV below the conduction-band bottom, and (+1/0) lies 0.31 eV below the conduction-band bottom. The energy of so spread an electron depends on the cell. At its one k-point, the perfect crystal's lowest empty level lies 0.29 eV above the conduction-band bottom, and the electron gains up to 0.21 eV by exchange with itself."]}, "run_times": ["HSE06 single point, with a search for lower states, in our DFT code, 2 runs (48 to 49 atoms): 41 to 66 s each on 8 vCPUs (AMD EPYC).", "HSE06 relaxation, with a search for lower states, in our DFT code, 4 runs (48 to 49 atoms): 31 to 377 s each on 8 vCPUs (AMD EPYC, Intel Xeon).", "HSE06 band edges of the host in our DFT code (4 atoms): 3 s on 16 vCPUs (AMD EPYC).", "HSE06 relaxation of the host's own cell in our DFT code (4 atoms): 10 s on 8 vCPUs (Intel Xeon).", "HSE06 band edges of the host in our DFT code (4 atoms): 5 s on 8 vCPUs (AMD EPYC).", "DD-RSH-CAM single point, with a search for lower states, in our DFT code (48 atoms): 85 s on 8 vCPUs (AMD EPYC).", "DD-RSH-CAM relaxation, with a search for lower states, in our DFT code, 4 runs (48 to 49 atoms): 56 to 482 s each on 8 vCPUs (AMD EPYC, Intel Xeon).", "DD-RSH-CAM band edges of the host in our DFT code (4 atoms): 5 s on 16 vCPUs (AMD EPYC).", "DD-RSH-CAM relaxation of the host's own cell in our DFT code (4 atoms): 28 s on 8 vCPUs (Intel Xeon).", "DD-RSH-CAM band edges of the host in our DFT code (4 atoms): 12 s on 8 vCPUs (Intel Xeon).", "HSE06 single point of a reference in our DFT code (2 atoms): 15 s on 8 vCPUs (AMD EPYC).", "r²SCAN single point, with a search for lower states, in our DFT code, 4 runs (48 to 49 atoms): 31 to 45 s each on 8 vCPUs (AMD EPYC, Intel Xeon).", "r²SCAN single point of a reference in our DFT code (2 atoms): 3 s on 8 vCPUs (AMD EPYC)."]}